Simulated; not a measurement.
{"formula": "Ta3W", "space_group": "Immm", "property": "vacancy", "of": {"defect": "W vacancy", "charge": 0}, "method": {"name": "r²SCAN supercell, relaxed in a fixed cell", "program": "dft", "known_error": "In 25 pure metals the vacancy's energy was 0.3 eV from the measured one on average and up to 1.1 eV off; no alloy or metallic compound was checked, and of magnetic compounds only two oxides, whose O vacancies were 0.3 and 0.9 eV too high."}, "notes": ["It is in a supercell of 48 atoms that repeats every 9.8 Å.", "In the compound the chemical potential of W is at most its element's, and wherever it is lower, the vacancy costs less by as much.", "The values leave out spin–orbit coupling."], "structure": {"cell": {"a": 3.258, "b": 4.622, "c": 9.263}, "sites": [["Ta", "2a", 0, 0, 0], ["Ta", "4j", 0.5, 0, 0.2593], ["W", "2c", 0.5, 0.5, 0]], "relaxed_in": "r²SCAN", "starting_structure": "a calculated one from the Alexandria database"}, "values": {"formation_energy_with_its_atom_put_in_its_element_eV": 3.3, "the_same_with_no_atom_moved_eV": 3.57, "element_as": "bcc W (space group Im-3m)", "change_of_net_moment_muB": 0.0}, "ground_state": {"method": "r²SCAN", "program": "dft", "energy_above_hull_meV_per_atom": 0, "magnetic_order": "none"}, "notes_on_the_results": {"notes": ["Relaxing moves the nearest atoms: 8 Ta by 0.09 Å inwards on average; 2 W by 0.02 Å outwards.", "A learned potential (PET-OMat) gave DFT its first guess, and found no other low minimum by pushing the atoms around this vacancy."]}, "run_times": {"this_property": ["The learned potential PET-OMat, relaxations of a supercell with a vacancy (47 atoms, 1 defect position): 19 s on 16 vCPUs (AMD EPYC).", "r²SCAN relaxation in a fixed cell, 2 runs (3×3×3 k-mesh): 34 s (48 atoms, 4 steps) and 60 s (47 atoms, 6 steps) on 16 vCPUs (AMD EPYC).", "r²SCAN single point, 4 runs (47 atoms): from 31 s (3×3×3 k-mesh) to 2.6 min (180 k-points) on 16 vCPUs (AMD EPYC), summing to 5.5 min.", "r²SCAN single point (4 atoms, 2,160 k-points): 16 s on 16 vCPUs (AMD EPYC).", "r²SCAN single point (4 atoms, 324 k-points): 15 s on 4 vCPUs (Intel Xeon Platinum 8259CL).", "Together these used 2.1 vCPU-hours.", "Its runs, timed or not, include those on the perfect crystal, but not any shared ones behind its element's energy."]}}